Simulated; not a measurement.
{"formula": "CsBa2MoF8", "space_group": "P2/m", "property": "band gap", "method": {"name": "HSE06, without phonons or spin–orbit coupling", "program": "dft", "known_error": "In our one test on a magnet of a 4d or 5d metal HSE06's gap was about 2 eV wider than the measured one, and in 44 magnetic insulators of 3d metals it missed by 0.7 eV on average."}, "notes": ["Whether the gap is direct is judged in the zone of the magnetic cell, which is twice as large as the crystal's primitive cell and folds its bands.", "Excitations within a partly filled d shell can absorb light far below this gap.", "An atomic sphere holds only a third to three quarters of a 4d or 5d ion's spin.", "The remaining notes are on the crystal's structure and ground state.", "The gap in r²SCAN+U may be too narrow, but a U on Mo or W can also open a gap in a crystal that is really a metal.", "r²SCAN+U can choose the wrong magnetic order, or give one to a crystal that really has none."], "values": {"band_gap_eV": 4.55, "gap_type": "indirect", "least_direct_gap_eV": 4.6, "sizes_of_the_largest_moments_within_atomic_spheres_μB": {"Mo": 1.77}}, "structure": {"cell": {"a": 4.628, "b": 8.482, "c": 5.87, "beta": 98.91}, "sites": [["Cs", "1a", 0, 0, 0], ["Ba", "2l", 0.5, 0.258, 0.5], ["Mo", "1b", 0, 0.5, 0], ["F", "2m", 0.4299, 0, 0.7117], ["F", "2n", 0.4044, 0.5, 0.2095], ["F", "4o", 0.0568, 0.3197, 0.7657]], "relaxed_in": "r²SCAN+U (U = 2.7 eV on Mo)", "starting_structure": "a calculated one from the Alexandria database"}, "ground_state": {"method": "r²SCAN+U", "program": "dft", "energy_above_hull_meV_per_atom": 66, "band_gap_eV": 4.61, "magnetic_order": "antiferromagnetic"}, "run_times": {"this_property": ["HSE06 single point with band energies (24 atoms, 12 k-points, bands at 3 k-points, spin-polarised): 36 s on 16 vCPUs (Intel Xeon).", "PBEsol+U single point (24 atoms, 6 k-points, spin-polarised): 11 s on 4 vCPUs (Intel Xeon).", "HSE06 single point (24 atoms, 12 k-points, spin-polarised): 32 s on 16 vCPUs (Intel Xeon).", "Together these used 19 vCPU-minutes."]}}